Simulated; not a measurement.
{"step": "(CH3)2NNH2* → CH3N(CH2)NH2* + H*", "covered_by": "hfac*, 3 in the cell, or 1.9 a nm²", "abbreviations": {"hfac": "hexafluoroacetylacetonate, C5HO2F6"}, "face": "Ir(111)", "about": "Part of a network of reactions for the thermal atomic layer deposition of Ir on itself. The slab was cut from the crystal at rev-vdW-DF2's lattice (a = 3.859 Å), and is 11.1 Å thick, with its lowest 67% of atoms held. In rev-vdW-DF2's tests of this slab with Cl, CO and an adatom, a finer k-mesh than the energies' moved an energy of adsorption by up to 0.02 eV (1.0%), a wider cell (where the site was the same) by 0.05 eV (2.3%), and more held layers by 0.06 eV (2.9%), where the percentages are of those energies' mean size.", "method": "Plane-wave PAW DFT in our DFT code. rev-vdW-DF2 made the structures and vibrations, from starts that learned potentials proposed, and r²SCAN+rVV10, optB88-vdW and RPBE are single points on those structures. optB88-vdW is close kin to rev-vdW-DF2, so their agreement shows little. RPBE has no dispersion, so it binds large fragments too weakly, to the slab and to each other. A star marks what is adsorbed. Energies are electronic, with no zero-point energy unless they say so. PET-MAD ran with D3 dispersion. The slab is Ir150, with its lowest 100 atoms held, in a cell of 1.61 nm² by 30 Å, with a dipole correction. Its k-mesh is 2×2 shifted for structures and 3×3 shifted for energies, which are extrapolated from a Gaussian smearing of 0.2 eV. Each energy had a search for lower electronic states. rev-vdW-DF2's also tested for a magnet, and the other methods have spin only where it found one. In a bond or a structure the slab's atoms are marked (s) and the layer's (l), and z is from the slab's highest atom under the layer alone. Atoms count as bonded within 1.22 times the sum of their covalent radii plus 0.1 Å, and hollows of different stacking aren't told apart. Wavenumbers are with the slab held still, so by the reduced mass the stretch of a bond to one of its atoms is too low, by up to about half where that atom is much the lighter. The layer is held still too, so the stretch of a heavy atom's bond to one of its light atoms can be several times too low. The layer's copies are spectators, and whatever the equation names is added to them. Every structure has that same count, which stay whole on the slab but are arranged anew, and its energy is taken against the layer alone, as its own search arranged it, which needn't be the lowest way. What is added can squeeze the spectators into the rest of a small cell, which can cost more than on a wide face at this coverage. Only a metal atom that is added, bare or in a complex, may bond to spectators, and not if one of its ligands is their like. Any other bond to one counts as another species, and so as another step. Whether such a layer would form, or last at a process's temperature, isn't tested here. Each reactant and product is at its lowest found, in a cell of its own with the whole layer.", "the_layer_alone_in_rev-vdW-DF2": {"copies_by_their_bonds": {"C to 1 Ir (×2); O to 1 Ir (×2)": 3}}, "search": "The learned potential PET-MAD began 18 scans and 40 guesses with the bonds half made, tried tops in 64 further arrangements of the spectators, and refined the lowest. DFT tried 3 of its lowest paths, and a lower one may exist. Moves between sites, of the spectators too, are taken to be faster than the step.", "known_errors": ["Against 15 barriers of small molecules on Ru, Rh, Ir and NiAl, derived from measurements (three are those of functionals that match molecular beams, one of them RPBE), the mean absolute error was 0.41 eV (46% of the mean size) in rev-vdW-DF2, 0.50 (55%) in r²SCAN+rVV10, 0.35 (39%) in optB88-vdW and 0.16 (18%) in RPBE. On average rev-vdW-DF2 put the 7 from the gas 0.56 eV (77%) too low, the 5 splittings on the surface 0.29 eV (31%) too low and the 3 recombinations 0.28 eV (22%) too high. In rev-vdW-DF2, 29 differences between them of over 0.2 eV (0.87 on average) were 58% off, and 86% had the right sign. So rev-vdW-DF2 missed our pass mark (0.2 eV and 25%, with differences under 50% off and 85% right in sign). RPBE met it. Trends between faces are barely tested. No measured case had a halogen, a precursor or a large ligand, or was on Mo or a silicide.", "That check is of clean faces. Among spectators only two values were checked, water's binding among O on Ru and CO's barrier to burning among O on Rh (with 0.44 of a layer, against the measured 0.5), and the mean absolute error was 0.18 eV (20% of the mean size) in rev-vdW-DF2, 0.33 (37%) in r²SCAN+rVV10, 0.18 (21%) in optB88-vdW and 0.27 (30%) in RPBE. These are too few for a pass.", "A lower arrangement may exist. A fragment that is no step's reactant has seldom had such a start.", "Of 161 random states and tops on covered faces, a search twice as long from another seed found one lower by over 0.1 eV for 29 (18%), by 1.12 eV at most, and only a higher one for 25. It found one for 1 of the 2 that had none.", "In 14 random cases with no spin in the narrower cells, VASP's r²SCAN+rVV10 gave the saddles' heights over their two ends within 0.008 eV of this program's on average (1.0% of their mean size), and 0.04 eV at worst."], "outcome": "The top is a saddle that was converged on DFT's forces, with a negative curvature along its mode. DFT relaxations from its two sides gave the structures before and after it. Those could stop at 0.05 eV/Å, so either may be a shelf and no true minimum.", "top_above_the_reactants_eV": {"covered": {"rev-vdW-DF2": 0.81, "r²SCAN+rVV10": 0.78, "optB88-vdW": 0.93, "RPBE": 0.88, "range": "0.15 eV, 18% of their mean size (0.15 eV without RPBE)"}, "clean": {"rev-vdW-DF2": 0.74, "r²SCAN+rVV10": 0.77, "optB88-vdW": 0.8, "RPBE": 0.68}}, "top_above_the_free_molecule_eV": {"covered": {"rev-vdW-DF2": -1.38, "r²SCAN+rVV10": -1.85, "optB88-vdW": -1.39, "RPBE": 0.67, "range": "2.52 eV, 191% of their mean size (0.47 eV without RPBE)", "signs": "differ, but only by RPBE's"}, "clean": {"rev-vdW-DF2": -1.11, "r²SCAN+rVV10": -1.43, "optB88-vdW": -1.03, "RPBE": 0.22}}, "rise_of_the_top_from_the_clean_face_eV": {"rev-vdW-DF2": -0.28, "r²SCAN+rVV10": -0.43, "optB88-vdW": -0.37, "RPBE": 0.45, "range": "0.88 eV, 230% of their mean size (0.15 eV without RPBE)", "signs": "differ, but only by RPBE's"}, "rates": {"about": "By transition-state theory, at kT/h over the highest in free energy of the top and the two sides, with no tunnelling, diffusion or count of equivalent paths. Where two fragments meet, a constant is per site, and is to be multiplied by both coverages. The adsorbate's atoms vibrate harmonically on a rigid slab, with imaginary modes and those under 50 cm⁻¹ raised to that, which understates the entropy of what is loosely bound. They leave out the layer's own vibrations and the entropy of its arrangements. The products apart have no energy here, so no rise to them is counted.", "°C": [200, 300, 400], "forward": {"rev-vdW-DF2_zero_point_change_to_the_top_eV": -0.15, "rev-vdW-DF2_prefactor_over_the_top_at_300_°C_per_s": "4.9e+12", "log10_rate_constant_per_s": {"rev-vdW-DF2": [5.5, 6.8, 7.7], "r²SCAN+rVV10": [5.8, 7.1, 8.0], "optB88-vdW": [4.3, 5.8, 6.9], "RPBE": [4.8, 6.2, 7.2], "range": [1.5, 1.3, 1.1], "range_without_RPBE": [1.5, 1.3, 1.1]}}, "from_the_gas": {"about": "Of an ideal gas that is trapped at every collision, and then either leaves or takes this step, on 15 sites a nm². It assumes a free way to where the path begins, which may be a ready hole in the layer, so the real chance may be orders of magnitude lower.", "collisions_per_site_and_s_at_10_Pa": [10000.0, 9500.0, 8700.0], "log10_chance_per_collision_if_the_way_in_is_free": {"rev-vdW-DF2": [0.0, 0.0, 0.0], "r²SCAN+rVV10": [0.0, 0.0, 0.0], "optB88-vdW": [0.0, 0.0, 0.0], "RPBE": [-13.0, -11.8, -10.8], "range": [13.0, 11.8, 10.8], "range_without_RPBE": [0.0, 0.0, 0.0]}}}, "in_rev-vdW-DF2": {"apart": {"(CH3)2NNH2*": "N to 1 Ir (×2)", "H*": "H to 1 Ir"}, "along_the_path": {"before": {"eV_against_the_top_on_the_structures_mesh": -0.82, "parting_C1–H2_Å": 1.1, "bonded": "N to 1 Ir (×2)"}, "top": {"eV_against_the_top_on_the_structures_mesh": 0.0, "parting_C1–H2_Å": 1.42, "bonded": "C to 1 Ir; H to 1 Ir; N to 1 Ir (×2)"}, "after": {"eV_against_the_top_on_the_structures_mesh": -0.88, "parting_C1–H2_Å": 2.56, "bonded": "C to 1 Ir; H to 3 Ir; N to 1 Ir (×2)"}}, "at_the_top": {"bonds_to_the_slab_Å": {"C1–Ir(s)": [2.3], "H2–Ir(s)": [1.64], "N5–Ir(s)": [2.2], "N10–Ir(s)": [2.13]}, "own_bonds_Å": {"C1–N5": 1.48, "N5–C6": 1.49, "N5–N10": 1.49}, "bader_charge_e": 0.47, "bader_charges_e": {"C1": 0.17, "N5": -0.62, "C6": 0.26, "N10": -0.67}, "work_function_eV": {"the_layer_alone": 6.14, "with_it": 5.37}, "wavenumbers_cm-1": "737i 150 161 190 255 285 319 353 378 470 538 637 713 751 854 910 997 1087 1111 1147 1202 1219 1261 1392 1409 1424 1442 1558 2072 2897 2927 3022 3029 3049 3162 3302", "to_the_nearest_spectators_Å": ["H12–O(l) 2.06", "H9–O(l) 2.25", "H2–F(l) 2.28"], "structure_Å": "C1 0.00 0.00 2.17; H2 -1.23 0.44 1.61; H3 0.20 -1.07 2.25; H4 -0.48 0.32 3.11; N5 1.28 0.72 2.00; C6 2.23 0.42 3.11; H7 3.15 1.00 2.95; H8 1.77 0.68 4.08; H9 2.46 -0.65 3.06; N10 0.95 2.17 1.96; H11 0.19 2.37 2.63; H12 1.78 2.73 2.22; Ir(s) -0.83 0.19 0.04; Ir(s) 1.91 0.26 -0.05; Ir(s) 0.53 2.60 -0.08; O(l) 2.44 4.65 1.86; O(l) 2.96 -2.50 1.88; F(l) -2.44 1.58 3.17"}}, "notes": ["Some of the clean face's values are from a cell of another width."], "doubts": ["The barrier to getting through the layer from the gas has no estimate here, and may be what limits this step."], "run_times": ["a search for a fragment's layers with the learned potential PET-MAD (234 atoms): 5,997 s on 16 vCPUs (AMD EPYC).", "anneals by molecular dynamics, and relaxations with a learned potential, and not DFT (192 atoms): 169 s on one shared H100.", "relaxations with a learned potential, and not DFT (192 atoms): 3 s on one shared H100.", "rev-vdW-DF2 relaxation of a slab in our DFT code, 4 runs (192 atoms): 476 to 725 s each on 16 vCPUs (AMD EPYC).", "a run of our DFT code that needed more memory, 2 runs (192 atoms): 425 to 481 s each on 16 vCPUs (AMD EPYC).", "a run of our DFT code that needed more memory (192 atoms): 1,212 s on 32 vCPUs (AMD EPYC).", "rev-vdW-DF2 single point on a slab in our DFT code, with a search for lower electronic states (192 atoms): 1,584 s on 60 vCPUs (Intel Xeon).", "a search for a fragment's poses with the learned potential PET-MAD (162 atoms): 706 s on 16 vCPUs (Intel Xeon).", "a search for a step's saddles with the learned potential PET-MAD, 2 runs (162 to 204 atoms): 1,643 to 2,855 s each on 16 vCPUs (AMD EPYC, Intel Xeon).", "a search for a fragment's poses among spectators with the learned potential PET-MAD (204 atoms): 990 s on 16 vCPUs (AMD EPYC).", "rev-vdW-DF2 search for a saddle and its ends in our DFT code, with the learned potential PET-MAD choosing the steps (204 atoms): 4,796 s on 16 vCPUs (Intel Xeon).", "rev-vdW-DF2 single point on a slab in our DFT code, with a search for lower electronic states, 2 runs (192 to 204 atoms): 782 to 1,171 s each on 32 vCPUs (AMD EPYC).", "r²SCAN+rVV10 single point on a slab in our DFT code, with a search for lower electronic states (192 atoms): 1,039 s on 16 vCPUs (AMD EPYC).", "optB88-vdW single point on a slab in our DFT code, with a search for lower electronic states (192 atoms): 357 s on 16 vCPUs (AMD EPYC).", "RPBE single point on a slab in our DFT code, with a search for lower electronic states (192 atoms): 304 s on 16 vCPUs (AMD EPYC).", "rev-vdW-DF2 single point on a slab in our DFT code, with a search for lower electronic states (192 atoms): 203 s on 16 vCPUs (AMD EPYC).", "r²SCAN+rVV10 single point on a slab in our DFT code, with a search for lower electronic states (204 atoms): 549 s on 32 vCPUs (AMD EPYC).", "optB88-vdW single point on a slab in our DFT code, with a search for lower electronic states (204 atoms): 216 s on 32 vCPUs (Intel Xeon).", "RPBE single point on a slab in our DFT code, with a search for lower electronic states (204 atoms): 147 s on 32 vCPUs (AMD EPYC).", "rev-vdW-DF2 force constants of an adsorbate by finite differences in our DFT code, 2 runs (204 atoms): 3,480 to 3,974 s each on 16 vCPUs (Intel Xeon)."]}